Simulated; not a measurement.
{"formula": "FeAlF5", "space_group": "Immm", "property": "phonon spectrum", "method": {"name": "harmonic phonons by finite displacements in r²SCAN+U", "program": "Our DFT code for the forces and phonopy 4.13 for the interpolation, with our own scripts for the force constants and sums", "known_error": "In our tests of r²SCAN, 11 of 136 crystals with a measured structure had an imaginary mode, and in 7 crystals whose lowest mode was at 20i to 73i cm⁻¹, VASP's lay within 9 cm⁻¹ of it."}, "notes": ["The force constants are from frozen waves at 12 distinct wavevectors, on a superlattice that is at least 12 Å across.", "Its magnetic state has less symmetry than its space group, as has any distortion that comes with it, which can split modes, and where it makes two kinds of one named point, the softer is listed.", "The LO–TO splitting is from Born charges and ε∞ found by perturbation theory in our DFT code with PBEsol+U, on the crystal as relaxed in PBEsol+U, with a U of 3.5 eV on Fe, so the longitudinal modes and the highest frequency are less sure than the rest.", "The optical frequencies at Γ are without the shift of the longitudinal modes.", "The zone's boundary is listed only where a wave doubles the cell.", "The dispersion's lines are in the reciprocal axes of the conventional cell, and run from Γ up to the wave that doubles the primitive cell. A point with * is interpolated, which is least sure for the lowest branches, and can make a real mode imaginary. At ζ = 0 the longitudinal modes have their shift for that direction. The moments make some equivalent directions unlike. Each line is only one of those, and its indices don't say which.", "A negative frequency is an imaginary one.", "Wavevectors q are in the reciprocal axes of the conventional cell.", "The remaining notes are on the crystal's structure and ground state.", "In our tests on five chlorides and bromides, the gap in r²SCAN with a U was up to 1.5 eV too narrow. We have tested no fluoride, whose gap may be several eV too narrow.", "r²SCAN+U can choose the wrong magnetic order, or give one to a crystal that really has none."], "caution": "Some of these results are doubtful; see the notes after them.", "structure": {"cell": {"a": 3.564, "b": 6.205, "c": 7.476}, "sites": [["Fe", "2a", 0, 0, 0], ["Al", "2c", 0.5, 0.5, 0], ["F", "2d", 0.5, 0, 0.5], ["F", "4h", 0, 0.2926, 0.5], ["F", "4i", 0, 0, 0.2605]], "relaxed_in": "r²SCAN+U (U = 2.5 eV on Fe)", "starting_structure": "a measured one from the Crystallography Open Database"}, "values": {"has_imaginary_modes": true, "most_imaginary_frequency_cm-1": -39, "most_imaginary_at": "q = (1/2, 1/2, 0)", "highest_frequency_cm-1": 782, "optical_frequencies_at_gamma_cm-1": [26, 137, 175, 202, 212, 235, 263, 269, 278, 310, 347, 392, 436, 462, 554, 612, 629, 709], "highest_longitudinal_frequency_at_gamma_cm-1": 782, "frequencies_at_zone_boundary_cm-1": {"q = (1/2, 1/2, 0)": [-39, 114, 119, 134, 149, 156, 193, 223, 238, 290, 292, 334, 365, 378, 404, 456, 532, 591, 610, 624, 687], "q = (1/2, 0, 1/2)": [53, 78, 129, 140, 149, 181, 232, 232, 242, 292, 320, 332, 337, 357, 397, 466, 527, 548, 602, 652, 696], "q = (0, 0, 1)": [80, 82, 109, 130, 142, 170, 205, 209, 229, 232, 258, 274, 278, 358, 410, 515, 518, 558, 620, 633, 709], "q = (0, 1/2, 1/2)": [102, 104, 107, 131, 189, 195, 200, 208, 226, 230, 243, 310, 319, 343, 391, 428, 438, 580, 629, 709, 729]}, "dispersion_cm-1": {"(ζ, 0, 0)": {"ζ = 0": [0, 0, 0, 26, 170, 175, 202, 212, 235, 263, 269, 279, 310, 392, 436, 451, 462, 554, 612, 629, 782], "ζ = 1/4*": [55, 61, 84, 125, 149, 156, 171, 219, 259, 303, 305, 315, 315, 373, 447, 455, 474, 550, 591, 626, 759], "ζ = 1/2*": [-20, 93, 103, 130, 145, 159, 208, 242, 244, 291, 315, 331, 335, 359, 456, 466, 527, 548, 614, 625, 691], "ζ = 7/12*": [-20, 104, 104, 136, 143, 172, 203, 234, 240, 286, 304, 327, 327, 368, 466, 472, 538, 549, 581, 626, 703], "ζ = 3/4*": [70, 99, 120, 143, 167, 168, 188, 193, 234, 279, 280, 301, 307, 389, 455, 492, 499, 553, 573, 628, 729], "ζ = 1": [80, 82, 109, 130, 142, 170, 205, 209, 229, 232, 258, 274, 278, 358, 410, 515, 518, 558, 620, 633, 709]}, "(0, ζ, 0)": {"ζ = 0": [0, 0, 0, 26, 137, 202, 212, 235, 251, 263, 269, 279, 310, 347, 396, 436, 462, 612, 629, 680, 709], "ζ = 1/4*": [29, 49, 61, 86, 130, 203, 212, 233, 237, 242, 266, 299, 308, 343, 394, 436, 469, 604, 629, 684, 709], "ζ = 1/2*": [63, 95, 104, 111, 145, 190, 211, 214, 226, 226, 262, 299, 308, 343, 400, 437, 487, 596, 631, 675, 709], "ζ = 3/4*": [91, 93, 123, 129, 130, 171, 208, 209, 224, 226, 258, 284, 291, 353, 411, 466, 506, 590, 632, 639, 709], "ζ = 1": [80, 82, 109, 130, 142, 170, 205, 209, 229, 232, 258, 274, 278, 358, 410, 515, 518, 558, 620, 633, 709]}, "(0, 0, ζ)": {"ζ = 0": [0, 0, 0, 26, 137, 175, 202, 212, 235, 263, 279, 310, 322, 347, 392, 436, 467, 554, 612, 709, 777], "ζ = 1/4*": [24, 36, 58, 109, 136, 174, 201, 210, 233, 260, 279, 306, 310, 350, 395, 441, 457, 554, 619, 709, 767], "ζ = 1/2*": [52, 64, 98, 137, 172, 191, 200, 206, 220, 251, 271, 279, 295, 356, 402, 443, 474, 556, 624, 709, 734], "ζ = 3/4*": [72, 79, 123, 140, 157, 170, 202, 206, 227, 240, 255, 278, 281, 358, 408, 481, 502, 557, 618, 681, 709], "ζ = 1": [80, 82, 109, 130, 142, 170, 205, 209, 229, 232, 258, 274, 278, 358, 410, 515, 518, 558, 620, 633, 709]}}, "density_of_states": {"bin_width_cm-1": 40, "percent_of_modes": [1, 3, 9, 10, 10, 8, 6, 11, 4, 5, 6, 5, 2, 3, 5, 4, 2, 3, 3, 0], "percent_imaginary": 0.2}, "mean_frequency_cm-1": null, "zero_point_energy_meV_per_atom": null, "vibrational_entropy_J_per_K_mol_atoms": null, "isochoric_heat_capacity_J_per_K_mol_atoms": null}, "ground_state": {"method": "r²SCAN+U", "program": "our DFT code", "energy_above_hull_meV_per_atom": 16, "magnetic_order": "antiferromagnetic"}, "notes_on_the_results": {"notes": ["There are imaginary modes at 2 of the 12 wavevectors that were calculated. The lowest calculated mode is 39i cm⁻¹ at q = (1/2, 1/2, 0). It has 100% of its kinetic energy on F. F moves furthest. So the crystal would distort at 0 K, unless zero-point motion prevents it. Heat can make such a structure stable, which harmonic phonons can't show.", "The sums over the modes don't count as values, since they need every mode to be real. With every imaginary mode, which is 0.2% of all, taken as a real one of the same size, the sums over the zone give a mean frequency of 327 cm⁻¹, a zero-point energy of 60.7 meV per atom, and at 298 K an entropy of 21.5 and a heat capacity of 19.8 J/(K·mol of atoms).", "The forces are those of its calculated antiferromagnetic order at 0 K."]}, "run_times": {"this_property": ["Our DFT code, r²SCAN+U single point (14 atoms, 72 k-points, spin-polarised): 18 s on 4 vCPUs (AMD EPYC).", "Our DFT code, r²SCAN+U single point, 58 runs (spin-polarised): from 7 s (14 atoms, 72 k-points) to 42 s (28 atoms, 36 k-points) on 16 vCPUs, summing to 16 min.", "Our DFT code, r²SCAN+U single point, 69 runs (spin-polarised): from 10 s (28 atoms, 36 k-points) to 1.8 min (84 atoms, 12 k-points) on 16 vCPUs, summing to 46 min.", "Our DFT code, PBEsol+U single point, 4 runs (14 atoms, spin-polarised): from 5 s (32 k-points, light settings) to 7 s (63 k-points) on 4 vCPUs (AMD EPYC), summing to 24 s.", "Our DFT code, PBEsol+U single point (14 atoms, 243 k-points, spin-polarised): 8 s on 16 vCPUs (AMD EPYC).", "Our DFT code, PBEsol+U search for the lowest filling of the orbitals, 2 runs (14 atoms, 18 k-points, spin-polarised, light settings): 3 to 10 s each on 4 vCPUs (AMD EPYC).", "Our DFT code, PBEsol+U relaxation (14 atoms, 63 k-points, spin-polarised, 6 steps): 8 s on 16 vCPUs (AMD EPYC).", "Our DFT code, PBEsol+U single point with band energies, 2 runs (14 atoms, 243 k-points, spin-polarised): 9 s (bands at 31 k-points) and 14 s (bands at 107 k-points) on 16 vCPUs (AMD EPYC).", "Our DFT code, PBEsol+U DFPT permittivity and Born charges with their ground state (14 atoms, 60 k-points, spin-polarised): 64 s on 16 vCPUs (AMD EPYC).", "phonopy, phonon spectrum and thermal properties from given force constants (7 atoms): 3 s on 4 vCPUs (Intel Xeon).", "phonopy, phonon density of states from given force constants (7 atoms): 2 s on 4 vCPUs (Intel Xeon).", "phonopy, phonon dispersion from given force constants (7 atoms): 1 s on 4 vCPUs (Intel Xeon).", "Together these used 17 vCPU-hours."]}}